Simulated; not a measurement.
{"capacitor": "A film of polar (Pca2₁) Hf₀.₅Zr₀.₅O₂ (001), 8 cation planes thick, at the polar bulk's lattice, between O-ended IrO₂(100) electrodes, with 1/2 N added for each outermost cation at the top face", "model": "It's a periodic stack at 0 K, which starts as one domain with abrupt, coherent interfaces, though the search may move their outermost anions. One slab of the electrode joins the film's top to the next image's bottom, which shorts the capacitor. The cell's area is 79.2 Å², each plane has 6 of the film's cations, and the electrodes are strained onto it. The alloy is one ordered arrangement, with the same composition in every layer, so its gap can differ from a random alloy's. Unless a change is named, the film starts stoichiometric, with each face ending in half of a plane of O, one for each outermost cation. Polarisation is counted from the cubic fluorite's, with every O kept between its two planes of cations.", "method": "Plane-wave PAW DFT in VASP 6.6.1 at 520 eV, with 2 irreducible k-points, Gaussian smearing of 0.15 eV and no spin. For each face the learned potential PET-MAD proposed structures, from a basin-hopping search of the registry and the outermost atoms' places, at one orientation of the electrode. Where it found several low ones, they were ranked by three DFT steps each, in a film of 6 cation planes whose middle was held as in the bulk. The whole stack's atoms and its third cell vector were then relaxed in r²SCAN+rVV10, with PET-MAD proposing the steps. Every other method is a single point on that structure. A barrier is the distance from the Fermi level to the film's band edge, extrapolated to its outermost cations along the straight line of the electrostatic potential at its middle's atoms, whose slope is the field. In a polar (001) fluorite that line is fitted with a tail from each face, which falls to 31% a plane, so its field is the one that the middle would have without the faces' distortions. r²SCAN+rVV10's edges are those of a crystal that repeats the film's middle, on a Γ-centred mesh and without spin–orbit coupling. Each other method's edges are those, moved by its difference from r²SCAN+rVV10 in the bulk. r²SCAN+rVV10, PBEsol, LDA and RPBE, whose gaps are too small, are each self-consistent in the whole stack, as is TASK, whose gap is wider. The values with HSE06's edges keep r²SCAN+rVV10's potential and Fermi level in the stack. The polarisation is the Berry phase of the crystal that repeats the middle, and the displacement field adds the electrons' response to the film's field, by PBEsol's optical permittivity. A layer's offset is null where it lacks a fifth or more of the bulk's anions. A contact is a pair within 1.2 times the sum of its covalent radii, and isn't a bond where anions lie between two metals.", "known_errors": "These ideal interfaces miss our marks against measured ones, which are rough, oxidised and full of defects. Our 52 barriers with HSE06's edges are a mean of 0.6 eV (28%) off, counting three that we couldn't calculate as wholly wrong, and their changes between electrodes 0.47 eV (94%), with 71% of signs right. In GaN the Fermi level always came out too near the valence band, by up to 1.2 eV. In our own tests, HSE06 in the whole stack differed from its edges alone by a mean of 0.15 eV, and by up to 0.7 (25%). An electrode twice as thick moved two stacks' barriers by up to 0.07 eV (3%), and Quantum ESPRESSO matched VASP's PBEsol barriers to a mean of 0.01 eV (under 1%). The barriers' changes on switching also miss our mark. Eight are a mean of 0.7 eV (130%) from measured ones, which is worse than guessing no change. SrRuO₃'s screening length on BaTiO₃ is 2.1 and 3.4 times two measured ones. An electrode twice as thick moved two stacks' changes by 0.05 eV (14 and 10%). The four built-in voltages that we checked against measurements were a mean of 1.3 V (about 190%) off, and two had the wrong sign. These energies have no measured values to be checked against. Faces of nearly the same energy can have very different barriers, and the search can miss a lower one. Between HfO₂, Hf₀.₅Zr₀.₅O₂ and ZrO₂ on one electrode, beyond the usual shift between those films, 30% of the barriers differed by over 0.25 eV (14% of their mean), and the worst by 2.5 eV, which can reverse the change on switching. So such a difference may come from the face that was found, and not from the film or electrode.", "numerical_checks": {"polarised_upwards": "The relaxation took 6 DFT points, and left a largest force of 0.026 eV/Å. With the faces' tails fitted, r²SCAN+rVV10's voltage across the film, as the top's barrier less the bottom's, is -0.82 V, where a plain line gives -0.91. A single point with spin ended with moments of up to 0.62 µB, on Ir, and an energy 0.188 eV a cell lower. A finer k-mesh moves PBEsol's barriers by up to 0.020 eV (0.5% of its gap), and the voltage across the film from -0.736 to -0.723 V (by 2%). Spin moves r²SCAN+rVV10's barriers by up to 0.049 eV (1.1% of its gap), and the voltage across the film from -0.821 to -0.784 V (by 4%).", "polarised_downwards": "The relaxation took 6 DFT points, and left a largest force of 0.027 eV/Å. With the faces' tails fitted, r²SCAN+rVV10's voltage across the film, as the top's barrier less the bottom's, is 1.37 V, where a plain line gives 1.36. A single point with spin, repeated with a tighter tolerance as it hadn't settled, ended with moments of up to 0.34 µB, on Ir, and an energy 0.047 eV a cell lower. A finer k-mesh moves PBEsol's barriers by up to 0.011 eV (0.3% of its gap), and the voltage across the film from 1.275 to 1.270 V (by 0%). Spin moves r²SCAN+rVV10's barriers by up to 0.013 eV (0.3% of its gap), and the voltage across the film from 1.368 to 1.373 V (by 0%)."}, "the_film's_bulk": {"lattice": "stress-free", "atoms_in_its_cell": 12, "that_cell's_r²SCAN+rVV10_edges_A": [5.245, 5.035, 5.057], "angles_deg": [90.0, 90.0, 90.0], "gaps_eV": {"r²SCAN+rVV10": 4.59, "PBEsol": 4.03, "LDA": 3.97, "RPBE": 4.14, "TASK": 5.33, "HSE06": 5.75}, "the_polar_phase's_r²SCAN+rVV10_polarisation_across_the_film_uC_per_cm2": 54.7, "its_PBEsol_optical_permittivity": 5.22}, "the_electrodes": {"crystal": "rutile IrO₂", "face": "O-ended IrO₂(100)", "r²SCAN+rVV10_bulk_a_b_c_A": [4.493, 4.493, 3.176], "principal_strains_to_fit_the_film_percent": [-2.9, -4.7], "atomic_planes": 15, "atoms_in_its_first_plane": {"O": 6}}, "on_switching": {"about": "Each polarity has its own lowest interfaces, so these include any change in their bonding or registry, which a real electrode may not follow. The effective screening length is ε₀ times the barrier's change over the displacement field's, and is negative where that bonding outweighs the imperfect screening.", "the_bottom_electrode": {"electron_barrier_with_the_polarisation_pointing_away_less_towards_it_eV": {"r²SCAN+rVV10": 1.95, "PBEsol": 1.8, "LDA": 1.81, "RPBE": 1.8, "TASK": 2.1, "the_methods_agree_in_sign": "yes", "PBEsol_on_a_finer_k-mesh": 1.79, "r²SCAN+rVV10_with_spin": 1.91}, "r²SCAN+rVV10_effective_screening_length_A": 0.215}, "the_top_electrode": {"electron_barrier_with_the_polarisation_pointing_away_less_towards_it_eV": {"r²SCAN+rVV10": 0.24, "PBEsol": 0.21, "LDA": 0.21, "RPBE": 0.2, "TASK": 0.26, "the_methods_agree_in_sign": "yes", "PBEsol_on_a_finer_k-mesh": 0.2, "r²SCAN+rVV10_with_spin": 0.25}, "r²SCAN+rVV10_effective_screening_length_A": 0.027}, "built-in_voltage_as_the_top's_electron_barrier_less_the_bottom's_interpolated_to_no_displacement_field_V": {"r²SCAN+rVV10": 0.4, "PBEsol": 0.38, "LDA": 0.38, "RPBE": 0.38, "TASK": 0.42, "the_methods_agree_in_sign": "yes"}, "mean_of_the_two_electron_barriers_upwards_less_downwards_eV": {"r²SCAN+rVV10": 0.85, "PBEsol": 0.8, "LDA": 0.8, "RPBE": 0.8, "TASK": 0.92, "the_methods_agree_in_sign": "yes"}, "energy_polarised_upwards_less_downwards_J_per_m2": {"r²SCAN+rVV10": -0.17, "PBEsol": -0.23, "LDA": -0.25, "RPBE": -0.12, "the_methods_agree_in_sign": "yes", "PBEsol_on_a_finer_k-mesh": -0.24, "r²SCAN+rVV10_with_spin": -0.2}, "r²SCAN+rVV10_voltage_on_the_top_electrode_that_would_make_both_equally_stable_to_first_order_V": 0.21}, "what_the_change_does": {"about": "These are against the same capacitor with no change. The changed face was searched afresh, so they include any change in its reconstruction or registry, which can outweigh a small change's own effect. The N comes from N₂ at 0 K, with no zero-point energy or correction of the molecule's binding.", "without_the_change": "It stays polar, with 58% of the bulk's polarisation across its middle, though at a face it became distorted.", "polarised_upwards": {"outcome": "It stays polar, with 86% of the bulk's polarisation across its middle.", "shift_of_the_top's_electron_barrier_eV": {"r²SCAN+rVV10": 0.93, "PBEsol": 0.88, "LDA": 0.88, "RPBE": 0.89, "TASK": 1.0, "the_methods_agree_in_sign": "yes"}, "energy_of_the_change_eV_for_each_atom_added": {"r²SCAN+rVV10": 1.72, "PBEsol": 1.52, "LDA": 1.24, "RPBE": 2.11, "the_methods_agree_in_sign": "yes", "PBEsol_on_a_finer_k-mesh": 1.51, "r²SCAN+rVV10_with_spin": 1.69}}, "polarised_downwards": {"outcome": "It stays polar, with 72% of the bulk's polarisation across its middle.", "shift_of_the_top's_electron_barrier_eV": {"r²SCAN+rVV10": -0.63, "PBEsol": -0.57, "LDA": -0.57, "RPBE": -0.57, "TASK": -0.69, "the_methods_agree_in_sign": "yes"}, "energy_of_the_change_eV_for_each_atom_added": {"r²SCAN+rVV10": 2.0, "PBEsol": 1.89, "LDA": 1.65, "RPBE": 2.31, "the_methods_agree_in_sign": "yes", "PBEsol_on_a_finer_k-mesh": 1.9, "r²SCAN+rVV10_with_spin": 2.02}}}, "polarised_upwards": {"outcome": "It stays polar, with 86% of the bulk's polarisation across its middle.", "between_the_outermost_cation_planes_A": 17.73, "barriers_at_the_bottom_and_top_eV": {"HSE06's edges on r²SCAN+rVV10's line-up": {"for_electrons": [3.97, 3.15], "for_holes": [1.75, 2.57]}, "r²SCAN+rVV10": {"for_electrons": [3.55, 2.73], "for_holes": [1.01, 1.83]}, "PBEsol": {"for_electrons": [3.05, 2.31], "for_holes": [0.94, 1.68]}, "LDA": {"for_electrons": [3.0, 2.26], "for_holes": [0.94, 1.68]}, "RPBE": {"for_electrons": [3.15, 2.42], "for_holes": [0.96, 1.69]}, "TASK": {"for_electrons": [4.14, 3.25], "for_holes": [1.15, 2.04]}, "PBEsol_on_a_finer_k-mesh": {"for_electrons": [3.03, 2.31], "for_holes": [0.96, 1.69]}, "r²SCAN+rVV10_with_spin": {"for_electrons": [3.5, 2.72], "for_holes": [1.06, 1.85]}}, "upward_field_in_the_film_MV_per_cm": {"r²SCAN+rVV10": -4.6, "PBEsol": -4.1, "LDA": -4.1, "RPBE": -4.1, "TASK": -5.0}, "r²SCAN+rVV10_in_the_middle": {"upward_polarisation_of_its_structure_at_no_field_uC_per_cm2": 46.8, "upward_displacement_field_uC_per_cm2": 44.7, "strain_across_the_film_percent": 0.0}, "r²SCAN+rVV10_cation_planes_from_the_bottom": {"height_A": [0.0, 2.51, 5.07, 7.61, 10.13, 12.67, 15.14, 17.73], "cations'_offset_above_their_layer's_anions_A": [null, 0.21, 0.25, 0.25, 0.25, 0.26, 0.21, null], "that_offset_in_the_bulk_A": [0.29, 0.29, 0.29, 0.29, 0.29, 0.29, 0.29, 0.29], "states_at_the_Fermi_level_per_eV_and_cation": [0.056, 0.0041, 0.00048, 3e-05, 2.2e-05, 0.00029, 0.0034, 0.049], "cations'_mean_Bader_charge_e": [2.66, 2.67, 2.67, 2.67, 2.67, 2.67, 2.66, 2.6]}, "r²SCAN+rVV10_interfaces": {"bottom": {"outermost_cations_to_the_electrode's_first_plane_A": 1.77, "that_plane's_buckling_A": 0.4, "outermost_non-metals'_heights_beyond_those_cations_A": {"O": [1.1, 1.21, 1.23, 1.24, 1.28, 1.56]}, "contacts_from_the_film_to_the_electrode": [{"pair": "O–Ir", "per_nm2": 7.6, "shortest_and_mean_A": [1.85, 1.93]}, {"pair": "Zr–O", "per_nm2": 5.0, "shortest_and_mean_A": [2.16, 2.37]}, {"pair": "Hf–O", "per_nm2": 6.3, "shortest_and_mean_A": [2.18, 2.43]}, {"pair": "Zr–Ir", "per_nm2": 7.6, "shortest_and_mean_A": [2.92, 3.39]}, {"pair": "Hf–Ir", "per_nm2": 6.3, "shortest_and_mean_A": [3.07, 3.26]}], "the_film_is_reconstructed_here": "Its atoms under the outermost cations lie up to 0.7 Å from the bulk's sites.", "Bader_charge_of_the_electrode's_nearer_half_e_per_nm2": -0.41, "outermost_non-metals'_mean_Bader_charges_e": {"O": -1.06}, "search": "PET-MAD relaxed 192 structures, and DFT tried 4. In J/m² over the chosen one they had 0.00, 0.00, 0.02, 0.09 in r²SCAN+rVV10, roughly, and 0.00, 0.00, 0.01, 0.06 on PET-MAD."}, "top": {"outermost_cations_to_the_electrode's_first_plane_A": 1.81, "that_plane's_buckling_A": 0.22, "outermost_non-metals'_heights_beyond_those_cations_A": {"N": [0.3, 0.44, 1.44], "O": [-0.32, 0.89, 1.07, 1.17, 1.17, 1.17]}, "contacts_from_the_film_to_the_electrode": [{"pair": "N–O", "per_nm2": 1.3, "shortest_and_mean_A": [1.47, 1.47]}, {"pair": "N–Ir", "per_nm2": 1.3, "shortest_and_mean_A": [1.81, 1.81]}, {"pair": "O–Ir", "per_nm2": 6.3, "shortest_and_mean_A": [1.98, 2.01]}, {"pair": "Zr–O", "per_nm2": 5.0, "shortest_and_mean_A": [2.14, 2.45]}, {"pair": "Hf–O", "per_nm2": 5.0, "shortest_and_mean_A": [2.18, 2.34]}, {"pair": "Hf–Ir", "per_nm2": 6.3, "shortest_and_mean_A": [2.78, 3.28]}, {"pair": "Zr–Ir", "per_nm2": 7.6, "shortest_and_mean_A": [3.05, 3.45]}], "bonds_between_non-metals": [{"pair": "N–N", "per_nm2": 1.3, "shortest_and_mean_A": [1.16, 1.16]}], "the_film_is_reconstructed_here": "Its atoms under the outermost cations lie up to 1.1 Å from the bulk's sites.", "Bader_charge_of_the_electrode's_nearer_half_e_per_nm2": -0.83, "outermost_non-metals'_mean_Bader_charges_e": {"N": -0.51, "O": -1.17}, "search": "PET-MAD relaxed 192 structures, and DFT tried 4. In J/m² over the chosen one they had 0.00, 0.00, 0.09, 0.09 in r²SCAN+rVV10, roughly, and 0.00, 0.00, 0.04, 0.06 on PET-MAD."}}, "r²SCAN+rVV10_structure": {"formula": "O156Hf24Zr24N3Ir30", "cell_A": [[5.245, 0.0, 0.0], [0.005, 15.105, 0.0], [1.849, 6.25, 32.693]], "only_these_atoms_are_printed": "those from 0.7 Å inside the outermost cations' planes to 3.7 Å outside", "atoms_x_y_z_A": "O 0.89 12.47 -3.70; O 4.38 7.52 -3.69; O 0.86 4.98 -3.63; O 2.62 2.44 -3.57; O 4.45 14.99 -3.53; Ir 2.78 8.26 -2.84; Ir 1.11 10.74 -2.82; Ir 4.54 5.79 -2.76; Ir 1.02 3.23 -2.71; Ir 2.88 0.69 -2.66; Ir 4.66 13.22 -2.66; O 2.88 6.51 -1.90; O 1.16 9.01 -1.89; O 4.80 11.38 -1.83; O 4.63 4.04 -1.81; O 1.33 1.49 -1.68; O 2.24 11.49 -1.56; O 3.25 14.13 -1.50; O 0.26 6.48 -1.28; O 3.93 1.50 -1.24; O 3.72 8.88 -1.23; O 0.59 13.81 -1.21; O 1.81 4.05 -1.10; Hf 4.97 10.03 -0.07; Zr 2.29 12.75 -0.03; Zr 2.63 7.54 -0.01; Hf 4.91 0.05 0.00; Zr 2.45 2.43 0.05; Hf 0.14 4.88 0.05; O 2.10 12.08 17.41; Hf 0.22 12.92 17.58; Hf 0.72 2.49 17.60; Zr 2.71 10.17 17.61; Zr 3.60 4.68 17.78; Zr 2.84 14.86 17.81; Hf 0.28 7.74 17.99; N 4.48 1.07 18.03; N 4.86 10.78 18.17; O 3.90 6.50 18.62; O 1.92 1.30 18.80; O 1.83 8.79 18.90; O 5.24 3.88 18.90; O 3.95 13.56 18.90; N 0.13 11.09 19.16; O 1.13 13.70 19.43; O 4.56 1.15 19.49; O 2.71 3.76 19.49; O 1.02 6.31 19.56; O 2.80 11.11 19.64; O 4.51 8.73 19.65; Ir 2.91 1.95 20.41; Ir 1.11 4.48 20.43; Ir 1.13 11.88 20.45; Ir 4.74 14.48 20.46; Ir 4.61 6.93 20.49; Ir 2.84 9.37 20.55; O 3.08 0.15 21.27; O 1.29 2.69 21.28; O 4.76 5.16 21.32; O 2.98 7.60 21.37; O 4.84 12.74 21.39"}}, "polarised_downwards": {"outcome": "It stays polar, with 72% of the bulk's polarisation across its middle.", "between_the_outermost_cation_planes_A": 17.71, "barriers_at_the_bottom_and_top_eV": {"HSE06's edges on r²SCAN+rVV10's line-up": {"for_electrons": [2.03, 3.39], "for_holes": [3.7, 2.33]}, "r²SCAN+rVV10": {"for_electrons": [1.6, 2.97], "for_holes": [2.96, 1.6]}, "PBEsol": {"for_electrons": [1.25, 2.52], "for_holes": [2.75, 1.48]}, "LDA": {"for_electrons": [1.19, 2.47], "for_holes": [2.75, 1.47]}, "RPBE": {"for_electrons": [1.35, 2.62], "for_holes": [2.77, 1.49]}, "TASK": {"for_electrons": [2.05, 3.51], "for_holes": [3.25, 1.79]}, "PBEsol_on_a_finer_k-mesh": {"for_electrons": [1.24, 2.51], "for_holes": [2.76, 1.49]}, "r²SCAN+rVV10_with_spin": {"for_electrons": [1.59, 2.96], "for_holes": [2.98, 1.6]}}, "upward_field_in_the_film_MV_per_cm": {"r²SCAN+rVV10": 7.7, "PBEsol": 7.2, "LDA": 7.2, "RPBE": 7.2, "TASK": 8.3}, "r²SCAN+rVV10_in_the_middle": {"upward_polarisation_of_its_structure_at_no_field_uC_per_cm2": -39.3, "upward_displacement_field_uC_per_cm2": -35.7, "strain_across_the_film_percent": 0.4}, "r²SCAN+rVV10_cation_planes_from_the_bottom": {"height_A": [0.0, 2.45, 5.01, 7.55, 10.09, 12.62, 15.21, 17.71], "cations'_offset_above_their_layer's_anions_A": [null, -0.2, -0.21, -0.22, -0.22, -0.22, -0.17, null], "that_offset_in_the_bulk_A": [-0.29, -0.29, -0.29, -0.29, -0.29, -0.29, -0.29, -0.29], "states_at_the_Fermi_level_per_eV_and_cation": [0.044, 0.0025, 0.00015, 1.3e-05, 9.7e-06, 0.00012, 0.0018, 0.04], "nearest_phase_of_each_pair_of_neighbouring_layers": ["polar downwards, but distorted", "polar downwards", "polar downwards", "polar downwards", "polar downwards", "polar downwards", "polar downwards"], "cations'_mean_Bader_charge_e": [2.62, 2.66, 2.67, 2.67, 2.67, 2.67, 2.67, 2.62]}, "r²SCAN+rVV10_interfaces": {"bottom": {"outermost_cations_to_the_electrode's_first_plane_A": 1.52, "that_plane's_buckling_A": 0.51, "outermost_non-metals'_heights_beyond_those_cations_A": {"O": [0.77, 0.8, 0.88, 0.94, 1.02, 1.24]}, "contacts_from_the_film_to_the_electrode": [{"pair": "O–Ir", "per_nm2": 7.6, "shortest_and_mean_A": [1.91, 2.02]}, {"pair": "Hf–O", "per_nm2": 5.0, "shortest_and_mean_A": [2.03, 2.12]}, {"pair": "Zr–O", "per_nm2": 6.3, "shortest_and_mean_A": [2.04, 2.22]}, {"pair": "Hf–Ir", "per_nm2": 6.3, "shortest_and_mean_A": [2.68, 3.23]}, {"pair": "Zr–Ir", "per_nm2": 7.6, "shortest_and_mean_A": [2.93, 3.24]}], "the_film_is_reconstructed_here": "Its atoms under the outermost cations lie up to 0.7 Å from the bulk's sites.", "Bader_charge_of_the_electrode's_nearer_half_e_per_nm2": -2.28, "outermost_non-metals'_mean_Bader_charges_e": {"O": -1.14}, "search": "PET-MAD relaxed 192 structures, and DFT tried 4. In J/m² over the chosen one they had 0.00, 0.01, 0.07, 0.22 in r²SCAN+rVV10, roughly, and 0.00, 0.00, 0.04, 0.33 on PET-MAD."}, "top": {"outermost_cations_to_the_electrode's_first_plane_A": 2.11, "outermost_non-metals'_heights_beyond_those_cations_A": {"N": [0.98, 1.75, 2.25], "O": [0.96, 0.99, 1.09, 1.29, 1.31, 1.34]}, "contacts_from_the_film_to_the_electrode": [{"pair": "O–O", "per_nm2": 1.3, "shortest_and_mean_A": [1.45, 1.45]}, {"pair": "N–Ir", "per_nm2": 3.8, "shortest_and_mean_A": [1.85, 1.89]}, {"pair": "Zr–O", "per_nm2": 3.8, "shortest_and_mean_A": [1.89, 2.07]}, {"pair": "O–Ir", "per_nm2": 5.0, "shortest_and_mean_A": [1.99, 2.02]}, {"pair": "Hf–O", "per_nm2": 1.3, "shortest_and_mean_A": [2.12, 2.12]}, {"pair": "Zr–Ir", "per_nm2": 5.0, "shortest_and_mean_A": [3.01, 3.39]}, {"pair": "Hf–Ir", "per_nm2": 3.8, "shortest_and_mean_A": [3.15, 3.39]}], "bonds_between_non-metals": [{"pair": "N–N", "per_nm2": 1.3, "shortest_and_mean_A": [1.12, 1.12]}, {"pair": "N–O", "per_nm2": 1.3, "shortest_and_mean_A": [1.3, 1.3]}], "the_film_is_reconstructed_here": "Its atoms under the outermost cations lie up to 0.8 Å from the bulk's sites.", "how_its_atoms_are_counted": "Some like atoms of neighbouring planes overlap in height. ", "Bader_charge_of_the_electrode's_nearer_half_e_per_nm2": -0.35, "outermost_non-metals'_mean_Bader_charges_e": {"N": -0.16, "O": -1.0}, "search": "PET-MAD relaxed 192 structures, and DFT tried 4. In J/m² over the chosen one they had 0.00, 0.10, 0.05, 0.15 in r²SCAN+rVV10, roughly, and 0.00, 0.09, 0.10, 0.13 on PET-MAD."}}, "r²SCAN+rVV10_structure": {"formula": "O156Hf24Zr24N3Ir30", "cell_A": [[5.245, 0.0, 0.0], [0.005, 15.105, 0.0], [1.308, 0.697, 32.836]], "only_these_atoms_are_printed": "those from 0.7 Å inside the outermost cations' planes to 3.7 Å outside", "atoms_x_y_z_A": "O 0.49 5.04 -3.51; O 3.96 7.49 -3.50; O 2.21 2.56 -3.50; O 3.97 0.01 -3.44; O 0.44 12.58 -3.39; O 2.27 10.07 -3.34; Ir 0.60 3.28 -2.65; Ir 4.16 5.75 -2.64; Ir 2.37 0.80 -2.62; Ir 4.07 13.37 -2.52; Ir 2.45 8.25 -2.50; Ir 0.64 10.83 -2.49; O 0.71 1.46 -1.77; O 2.39 14.13 -1.65; O 2.57 6.41 -1.61; O 4.16 4.00 -1.47; O 4.27 11.59 -1.37; O 1.04 9.18 -1.26; O 5.24 6.47 -1.24; O 3.37 1.55 -1.02; O 1.58 11.71 -0.94; O 3.61 8.78 -0.88; O 1.37 3.78 -0.80; O 4.76 14.23 -0.77; Hf 5.09 2.44 -0.22; Zr 2.76 5.03 -0.12; Zr 2.66 10.29 -0.01; Hf 0.06 7.87 0.04; Zr 2.95 15.02 0.11; Hf 0.09 12.58 0.20; O 1.38 14.04 17.17; Hf 0.08 5.24 17.45; Hf 0.20 10.24 17.57; Zr 2.78 2.51 17.63; Zr 2.81 7.59 17.66; Hf 4.96 0.01 17.83; Zr 2.67 12.64 18.13; O 1.87 5.81 18.68; N 0.30 2.59 18.69; O 3.77 10.84 18.70; O 3.06 0.81 18.81; O 1.26 11.11 19.00; O 4.43 13.45 19.03; O 4.52 6.02 19.05; O 2.66 8.38 19.37; N 0.81 3.23 19.46; O 3.37 3.17 19.66; O 0.10 0.61 19.83; O 1.87 13.33 19.94; N 1.66 5.75 19.96; O 0.06 8.41 20.00; O 3.75 10.86 20.15; Ir 3.63 1.39 20.66; Ir 0.14 13.96 20.74; Ir 0.19 6.59 20.77; Ir 1.86 3.99 20.78; Ir 1.94 11.52 20.83; Ir 3.68 8.99 20.87"}}, "notes_on_the_results": {"doubts": ["With the film polarised downwards, the top electrode's plane 1, counted from the film, rearranged, with atoms 0.5 Å (rms) from its crystal's sites."]}, "run_times": ["r²SCAN+rVV10 relaxation of the film's bulk crystal in VASP (12 atoms): 974 s on 32 vCPUs (AMD EPYC).", "r²SCAN+rVV10, PBEsol, LDA, RPBE, TASK band edges of the film's bulk crystal in VASP (12 atoms): 110 s on 32 vCPUs (AMD EPYC).", "HSE06 band edges of the film's bulk crystal in VASP (12 atoms): 2,856 s on 32 vCPUs (AMD EPYC).", "r²SCAN+rVV10 Berry phases and PBEsol optical permittivity of the film's bulk crystal in VASP (12 atoms): 1,084 s on 32 vCPUs (AMD EPYC).", "r²SCAN+rVV10 relaxation of an electrode's bulk crystal in VASP (6 atoms): 997 s on 16 vCPUs (AMD EPYC).", "r²SCAN+rVV10 relaxation and single points of a molecule in VASP (2 atoms): 178 s on 16 vCPUs (AMD EPYC).", "search for an interface's structure with the learned potential PET-MAD, 4 runs (162 to 165 atoms): 953 to 1,200 s each on 32 vCPUs (AMD EPYC).", "first relaxation of a capacitor with the learned potential PET-MAD, 18 runs (198 to 237 atoms): 18 to 46 s each on 8 vCPUs (AMD EPYC, Intel Xeon).", "r²SCAN+rVV10 relaxation of a capacitor in VASP, with steps from PET-MAD, 19 runs (198 to 237 atoms): 1,757 to 7,633 s each on 32 vCPUs (AMD EPYC, Intel Xeon).", "r²SCAN+rVV10 single point of a capacitor in VASP, with Bader charges by critic2, 3 runs (234 to 237 atoms): 1,632 to 2,717 s each on 32 vCPUs (AMD EPYC, Intel Xeon).", "PBEsol, LDA, RPBE single points of a capacitor in VASP, 3 runs (234 to 237 atoms): 1,470 to 2,725 s each on 32 vCPUs (AMD EPYC, Intel Xeon).", "PBEsol single point of a capacitor in VASP, 3 runs (234 to 237 atoms): 1,985 to 2,792 s each on 32 vCPUs (AMD EPYC).", "r²SCAN+rVV10 single point of a capacitor with spin in VASP, 3 runs (234 to 237 atoms): 3,053 to 5,561 s each on 32 vCPUs (AMD EPYC).", "TASK single point of a capacitor in VASP, 3 runs (234 to 237 atoms): 1,703 to 2,068 s each on 32 vCPUs (AMD EPYC, Intel Xeon).", "r²SCAN+rVV10 band edges and Berry phase of a crystal that repeats the film's middle in VASP, 3 runs (12 atoms): 101 to 122 s each on 32 vCPUs (AMD EPYC, Intel Xeon).", "tighter r²SCAN+rVV10 single point of a capacitor with spin in VASP, 2 runs (234 to 237 atoms): 7,747 to 7,786 s each on 32 vCPUs (AMD EPYC)."]}